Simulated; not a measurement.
{"material": "amorphous W₆₄Ta₂₄Cu₁₂", "family": "amorphous metals", "design": {"base": "W", "second": "Cu", "second_percent": 12, "third": "Ta", "third_percent": 24, "fourth": null, "fourth_percent": 0}, "nominal_atomic_percent": {"Cu": 12.0, "Ta": 24.0, "W": 64.0}, "method": "One cell of this glass, which learned potentials quenched from the melt and DFT then relaxed. One cell's values scatter about the glass's. So fast a quench leaves more disorder than a real glass has, and the composition may really crystallise or unmix. VASP then calculated the cells in r²SCAN at one k-point, without spin. A cell counts as relaxed if no force is over 0.15 eV/Å. For the moduli, our DFT code relaxed the atoms of this cell further, to a tolerance of 0.01 eV/Å, in r²SCAN at one k-point, at VASP's volume and with spin treated as in VASP. No atom moved by more than 0.03 Å. Our DFT code then relaxed the atoms again under each of six strains, at ±1%. A cell gives no moduli if an atom then moves by over 0.15 Å. One k-point is coarse for a metal, so a finer mesh could move the moduli either way. The moduli are Voigt's averages, an upper bound. Neighbours are counted within the mean of their solid-angle shells, and their means are over the atoms. The mean bond length averages each kind of bond's median. The formation energy is from the elements' crystals and molecules, whose runs had their own cutoff and k-meshes, with no correction.", "check_against_measurements": {"summary": "Against measurements on amorphous metals, this method's mean error, and its root-mean-square error in a change, were: density 3% high and 9% (31 cases); Young's modulus 9% low and 17% (58 cases, and 2 with no value). Over amorphous materials of all sorts, they were 1% high and 2% for 50 bond lengths, and 1% high and 13% for 53 coordination numbers. No formation energy or thermal conductivity was compared. Magnetisations were compared almost only for alloys rich in Fe, Co and Ni. The spins start parallel, so a dilute alloy can keep a moment here and really be no ferromagnet, as Co₄₅Y₅₅ did, with 0.12 T. Moduli for which DFT relaxed the atoms under strain, as here, weren't compared with measurements. In those that were, a learned potential proposed how the atoms shift, which relaxes them less fully, and so gives stiffer values. So this record's method is probably further below measured moduli, on average, than that comparison shows.", "properties": {"density": {"bar": "missed, with an error in a change of 9%, against a bar of 5.5% and 80% for predicting no change", "least_change_taken_as_resolved": "10%"}, "Young's modulus": {"bar": "unchecked", "least_change_taken_as_resolved": "22%"}}}, "atoms_in_the_cell": {"Cu": 12, "Ta": 24, "W": 64}, "density_g_per_cm3": 17.065, "youngs_modulus_gpa": 149.782, "mean_coordination": 12.66, "mean_bond_length_angstrom": 2.867, "formation_energy_ev_per_atom": 0.341, "bulk_modulus_gpa": 241.345, "shear_modulus_gpa": 53.625, "failures": [], "structure_from_the_learned_potential": {"cubic_cell_side_angstrom": 11.796, "positions_angstrom": {"Cu": [[2.242, 9.184, 9.053], [0.104, 6.846, 2.261], [5.116, 5.697, 2.848], [8.886, 9.07, 10.332], [9.302, 1.952, 6.272], [7.184, 1.23, 5.481], [8.656, 2.579, 1.974], [9.499, 3.46, 4.022], [6.53, 2.478, 0.777], [11.395, 2.634, 2.918], [3.64, 5.868, 7.309], [6.949, 4.182, 2.668]], "Ta": [[5.318, 4.952, 0.114], [10.616, 9.797, 4.979], [7.428, 3.769, 5.604], [10.542, 6.961, 5.718], [4.786, 1.926, 7.18], [9.978, 5.128, 1.77], [9.929, 8.819, 7.885], [1.819, 1.509, 8.319], [1.985, 8.236, 0.11], [0.554, 0.134, 3.557], [2.488, 11.301, 10.646], [7.737, 10.51, 3.885], [3.876, 3.445, 1.96], [5.252, 10.381, 2.7], [10.45, 8.282, 0.704], [4.616, 0.836, 0.659], [7.635, 9.321, 1.151], [5.422, 9.265, 5.769], [8.066, 8.302, 5.674], [7.069, 11.372, 10.428], [8.245, 6.204, 7.366], [3.858, 4.228, 9.226], [6.476, 8.091, 10.714], [0.974, 5.298, 6.697]], "W": [[3.465, 11.088, 7.374], [4.82, 3.057, 4.643], [10.568, 1.244, 1.091], [2.412, 1.039, 5.598], [6.529, 7.888, 3.383], [9.816, 11.041, 11.394], [3.103, 8.188, 6.699], [5.823, 4.389, 7.463], [10.07, 4.386, 6.375], [2.941, 10.25, 4.493], [9.605, 0.777, 3.911], [2.749, 5.443, 11.552], [2.91, 2.545, 11.071], [0.426, 10.714, 0.533], [9.435, 7.975, 3.152], [7.53, 1.824, 8.173], [4.746, 7.7, 1.151], [1.259, 7.493, 4.739], [5.753, 6.234, 5.373], [5.074, 0.084, 5.108], [1.714, 1.332, 1.261], [6.717, 5.68, 9.796], [11.778, 5.013, 4.064], [4.976, 10.091, 11.682], [11.629, 8.571, 10.135], [1.773, 6.587, 9.246], [7.419, 9.217, 8.253], [7.593, 6.605, 1.165], [0.076, 2.578, 5.557], [2.389, 5.856, 2.277], [6.291, 1.516, 3.097], [1.2, 10.337, 6.428], [10.491, 3.898, 10.951], [2.77, 10.476, 1.655], [6.106, 2.883, 10.076], [0.149, 1.447, 10.698], [0.111, 6.104, 11.461], [3.495, 0.877, 3.171], [0.849, 3.833, 0.957], [3.742, 7.883, 3.635], [11.172, 0.299, 6.55], [5.739, 7.228, 7.823], [3.18, 5.324, 4.742], [8.561, 11.076, 6.351], [0.525, 8.066, 7.463], [10.052, 10.549, 2.288], [9.359, 11.596, 8.774], [2.778, 3.475, 6.689], [6.271, 11.467, 7.621], [10.925, 5.841, 8.644], [4.823, 9.637, 8.992], [8.789, 1.859, 10.752], [8.438, 5.855, 4.193], [4.067, 7.311, 10.063], [8.62, 4.038, 8.865], [1.053, 3.976, 9.707], [9.25, 6.482, 10.564], [4.59, 0.815, 9.654], [0.704, 9.205, 2.862], [10.858, 2.547, 8.407], [0.241, 11.045, 9.054], [8.028, 4.278, 11.795], [7.663, 0.158, 1.363], [1.952, 3.12, 3.722]]}}, "structure_relaxed_by_dft": {"cubic_cell_side_angstrom": 11.797, "positions_angstrom": {"Cu": [[2.438, 9.08, 9.499], [11.783, 6.87, 2.35], [5.067, 5.643, 2.817], [9.065, 9.078, 10.161], [9.322, 1.996, 6.439], [7.109, 1.297, 5.477], [8.587, 2.629, 2.131], [9.584, 3.535, 4.066], [6.448, 2.54, 0.876], [11.387, 2.667, 2.91], [3.719, 5.892, 7.384], [6.902, 4.209, 2.825]], "Ta": [[5.348, 4.842, 0.127], [10.304, 10.127, 4.831], [7.508, 3.801, 5.631], [10.804, 7.252, 5.541], [4.683, 1.9, 7.178], [9.965, 5.073, 1.798], [10.11, 9.018, 7.72], [1.897, 1.571, 8.447], [1.924, 8.146, 0.256], [0.51, 0.176, 3.539], [2.367, 11.389, 10.706], [7.591, 10.617, 3.869], [3.944, 3.316, 1.97], [5.124, 10.284, 2.652], [10.317, 8.242, 0.668], [4.693, 0.643, 0.603], [7.476, 9.41, 1.101], [5.439, 9.229, 5.705], [8.114, 8.349, 5.652], [7.005, 11.284, 10.442], [8.372, 6.263, 7.373], [3.881, 4.165, 9.258], [6.737, 8.16, 10.552], [1.027, 5.437, 6.751]], "W": [[2.981, 10.898, 7.377], [4.841, 3.113, 4.653], [10.523, 1.376, 1.012], [2.369, 1.038, 5.583], [6.542, 7.875, 3.34], [9.76, 11.06, 11.363], [3.217, 8.205, 6.758], [5.863, 4.351, 7.489], [10.159, 4.539, 6.34], [2.928, 10.181, 4.369], [9.609, 0.904, 4.022], [2.805, 5.37, 11.654], [2.928, 2.486, 11.108], [0.327, 10.694, 0.535], [9.307, 8.14, 3.12], [7.441, 1.775, 8.204], [4.818, 7.559, 1.039], [1.519, 7.482, 4.707], [5.886, 6.159, 5.35], [4.962, 0.039, 5.107], [1.669, 1.313, 1.253], [6.659, 5.576, 9.781], [0.116, 5.009, 4.122], [4.569, 9.791, 11.464], [11.655, 8.443, 10.203], [1.868, 6.536, 9.344], [7.504, 9.35, 8.176], [7.607, 6.6, 1.139], [0.041, 2.576, 5.583], [2.345, 5.973, 2.33], [6.192, 1.482, 3.122], [0.903, 10.058, 5.922], [10.497, 3.885, 10.914], [2.637, 10.464, 1.649], [6.089, 2.772, 10.144], [0.114, 1.444, 10.655], [0.143, 6.061, 11.529], [3.446, 0.841, 3.134], [0.872, 3.813, 0.971], [3.895, 7.788, 3.706], [11.365, 0.266, 6.771], [5.9, 7.249, 7.822], [3.292, 5.293, 4.834], [8.467, 11.201, 6.388], [0.82, 8.179, 7.662], [9.947, 10.65, 2.174], [9.461, 11.701, 8.751], [2.714, 3.48, 6.669], [6.116, 11.494, 7.57], [10.956, 5.902, 8.658], [4.858, 9.585, 8.813], [8.753, 1.838, 10.619], [8.54, 5.928, 4.226], [4.216, 7.193, 10.101], [8.613, 4.051, 8.826], [1.096, 4.002, 9.771], [9.252, 6.424, 10.56], [4.56, 0.668, 9.583], [0.456, 9.207, 2.988], [11.022, 2.794, 8.315], [0.273, 10.793, 8.958], [8.058, 4.243, 0.009], [7.734, 0.285, 1.362], [1.956, 3.086, 3.729]]}}, "run_times": ["tight r²SCAN relaxation in our DFT code, 5 runs (100 atoms): 37 to 102 s each on 16 vCPUs (AMD EPYC, Intel Xeon).", "r²SCAN relaxations in our DFT code at a strain of each sign, 25 runs (100 atoms): 84 to 249 s each on 16 vCPUs (AMD EPYC, Intel Xeon)."]}